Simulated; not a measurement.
{"formula": "Ti3V2Sb(PO4)6", "space_group": "R3", "property": "band gap and magnetic moments under pressure", "method": {"name": "r²SCAN+U (U = 1.4 eV on Ti and 1 eV on V), from cells of slightly less and more volume with the shape and atoms relaxed, at 0 K", "program": "dft", "known_error": "In our tests of r²SCAN on nine mostly stiff crystals without moments, the gap's dE/d ln V was on average 1.0 eV from the measured one and its dE/dP 7 meV per GPa, though a soft crystal's error per GPa can be many times that, and those tests say nothing of a magnet's slopes."}, "notes": ["The slopes leave out spin–orbit coupling, which can change them.", "The remaining notes are on the crystal's structure and ground state.", "In our tests on oxides, the gap in r²SCAN with a U missed measured ones by 0.5 eV on average, and was about as often too wide as too narrow.", "r²SCAN+U can choose the wrong magnetic order, or give one to a crystal that really has none."], "caution": "The crystal's structure or ground state is in some doubt; see the notes after the results.", "structure": {"cell": {"a": 8.738, "c": 20.295}, "sites": [["Ti", "3a", 0, 0, 0], ["Ti", "3a", 0, 0, 0.2085], ["Ti", "3a", 0, 0, 0.5115], ["V", "3a", 0, 0, 0.3593], ["V", "3a", 0, 0, 0.8574], ["Sb", "3a", 0, 0, 0.7046], ["P", "9b", -0.0047, 0.3102, 0.6127], ["P", "9b", 0.006, 0.7035, 0.1061], ["O", "9b", -0.0052, 0.1628, 0.2759], ["O", "9b", 0.0175, 0.83, 0.7823], ["O", "9b", 0.0137, 0.818, 0.1648], ["O", "9b", 0.0852, 0.4104, 0.3487], ["O", "9b", 0.1596, 0.4738, 0.227], ["O", "9b", 0.1186, 0.6558, 0.7092], ["O", "9b", 0.1647, 0.484, 0.5967], ["O", "9b", 0.1684, 0.6762, 0.1076]], "relaxed_in": "r²SCAN+U (U = 1.4 eV on Ti and 1 eV on V)", "starting_structure": "a calculated one from the Materials Project"}, "values": {"gap_slope_with_pressure_meV_per_GPa": -20.2, "gap_slope_with_log_volume_eV": 2.13, "least_direct_gap_slope_with_log_volume_eV": 2.13, "log_moment_slope_with_log_volume": 0.09, "hydrostatic_bulk_modulus_GPa": 106}, "ground_state": {"method": "r²SCAN+U", "program": "dft", "energy_above_hull_meV_per_atom": 68, "band_gap_eV": 0.79, "band_gap_with_spin_orbit_eV": 0.78, "magnetic_order": "ferrimagnetic", "kind_of_order_is_decided_in_this_method": false}, "notes_on_the_results": {"notes": ["With 2% less and more volume (steps of 0.02 in ln V), and the shape and atoms relaxed, in the same magnetic order, the pressure changes by +2.21 and −2.01 GPa, which is a bulk modulus of 106 GPa. Each 1% of volume changes a by 0.21% and c by 0.57%.", "The r²SCAN+U gap changes by −40 meV when squeezed and by +45 meV when stretched, so dE/d ln V is 2.13 eV and dE/dP is −20.2 meV per GPa.", "The gap stays direct, so the least direct gap has nearly the same slope.", "The integral of the spin density's size, which is 0.20 μB per atom, changes by −0.19% when squeezed and by +0.19% when stretched, so d ln m/d ln V is 0.09. The net moment doesn't change.", "The remaining notes are on the crystal's structure and ground state.", "The crystal's relaxation moved far from the starting structure.", "The magnetic order is undecided, since the lowest states are too close to rank with confidence."]}, "run_times": {"this_property": ["r²SCAN+U relaxation in a fixed cell, 5 runs (36 atoms, 98 k-points, spin-polarised): from 1.7 min (4 steps) to 2.9 min (9 steps) on 16 vCPUs (AMD EPYC), summing to 11 min.", "r²SCAN+U single point with band energies, 3 runs (36 atoms, 98 k-points, bands at 31 k-points, spin-polarised): 49 to 62 s each on 16 vCPUs (AMD EPYC), summing to 2.9 min.", "Together these used 3.7 vCPU-hours."]}}